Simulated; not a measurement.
{"material": "amorphous Ta₈₂Nb₁₈ oxide", "family": "optical oxide films and glasses", "design": {"base": "Ta", "second": "Nb", "second_percent": 18, "third": null, "third_percent": 0, "fourth": null, "fourth_percent": 0}, "nominal_atomic_percent": {"Nb": 5.14, "O": 71.43, "Ta": 23.43}, "method": "One cell of this glass, which learned potentials quenched from the melt and DFT then relaxed. One cell's values scatter about the glass's. Springs kept the hot anions from pairing. So fast a quench leaves more disorder than a real glass has, and the composition may really crystallise or unmix. VASP then calculated the cells in r²SCAN+rVV10 at one k-point, without spin. A cell counts as relaxed if no force is over 0.15 eV/Å. A learned potential proposes how the ions follow a strain or a field, and directions in which it slides are pinned. That can leave one cell's modulus a fifth too high. The moduli are Voigt's averages, an upper bound. Neighbours are counted within 1.32 times the cation's usual distance to its three nearest anions, and their means are over the cations. The mean bond length averages each kind of bond's median. The formation energy is from the elements' crystals and molecules, whose runs had their own cutoff and k-meshes, with no correction. The electrons' responses are plain r²SCAN's. The spectrum is of independent electrons on a finer mesh, with the empty bands raised by HSE06's shift. Tauc's line is fitted where α is 30,000 to 200,000 per cm, and no gap is given where it ends well below the cells' lowest transitions. The index is at 633 nm, from ε∞ in a finite field, with that spectrum's dispersion.", "check_against_measurements": {"summary": "Against measurements on dense films and bulk glasses of oxides and oxynitrides, this method's mean error, and its root-mean-square error in a change, were: density 1% low and 5% (45 cases); Young's modulus 18% low and 21% (29 cases); index 1% high and 3% (34 cases); dielectric constant κ 3% low and 37% (76 cases); Tauc gap 13% low and 23% (31 cases, and 1 with no value). Over amorphous materials of all sorts, they were 1% high and 2% for 50 bond lengths, and 1% high and 13% for 53 coordination numbers. No formation energy or thermal conductivity was compared.", "properties": {"density": {"bar": "met", "least_change_taken_as_resolved": "12%"}, "Young's modulus": {"bar": "missed, with an error in a change of 21% (23% among films), against a bar of 11% and 64% for predicting no change", "least_change_taken_as_resolved": "26%"}, "refractive index": {"bar": "missed, with an error in a change of 4.1% among films, against a bar of 3.5% and 19% for predicting no change", "least_change_taken_as_resolved": "7%"}, "dielectric constant κ": {"bar": "missed, with an error in a change of 37% (45% among films), against a bar of 15% and 90% for predicting no change", "least_change_taken_as_resolved": "57%"}, "Tauc gap": {"bar": "missed, with an error in a change of 23%, against a bar of 9% and 39% for predicting no change", "least_change_taken_as_resolved": "26%"}, "mean bond length": {"bar": "missed, with an error in a change of 2.7% among films, against a bar of 2% and 22% for predicting no change", "least_change_taken_as_resolved": "4%"}, "mean coordination number": {"bar": "missed, with an error in a change of 13% (15% among films), against a bar of 10% and 69% for predicting no change", "least_change_taken_as_resolved": "17%"}}}, "atoms_in_the_cell": {"Nb": 5, "O": 70, "Ta": 23}, "density_g_per_cm3": 6.742, "youngs_modulus_gpa": 83.858, "mean_coordination": 5.607, "mean_bond_length_angstrom": 1.951, "formation_energy_ev_per_atom": -2.984, "static_dielectric_constant": 21.206, "refractive_index": 2.106, "tauc_gap_ev": 4.472, "bulk_modulus_gpa": 61.19, "shear_modulus_gpa": 32.974, "electronic_dielectric_constant": 4.242, "hse06_gap_between_levels_at_gamma_ev": 4.447, "failures": [], "structure_from_the_learned_potential": {"cubic_cell_side_angstrom": 11.259, "positions_angstrom": {"Nb": [[7.614, 1.382, 2.199], [0.773, 10.303, 2.646], [11.083, 2.692, 10.151], [10.787, 10.246, 10.448], [10.67, 7.897, 7.941]], "O": [[10.833, 0.358, 3.618], [7.656, 8.447, 1.515], [4.82, 6.356, 4.861], [3.604, 2.464, 1.894], [3.293, 4.205, 8.63], [0.542, 4.426, 9.93], [7.44, 6.081, 4.298], [10.814, 2.267, 6.272], [4.132, 1.737, 4.329], [1.332, 1.709, 9.43], [6.497, 10.367, 0.001], [8.116, 5.775, 1.562], [5.126, 10.925, 8.601], [11.112, 5.595, 7.343], [2.385, 10.774, 4.188], [3.559, 8.707, 9.495], [1.34, 3.615, 7.455], [8.596, 1.171, 4.31], [1.451, 1.212, 2.317], [4.621, 8.667, 0.857], [7.136, 1.182, 9.21], [0.367, 10.797, 5.988], [3.034, 5.078, 3.359], [3.758, 4.083, 5.807], [7.438, 9.207, 5.16], [1.878, 4.943, 1.062], [5.504, 5.868, 8.95], [2.553, 7.757, 4.849], [2.85, 9.698, 6.965], [6.165, 8.408, 8.54], [6.339, 3.782, 5.025], [7.891, 6.641, 10.279], [6.478, 1.53, 0.744], [8.849, 11.116, 6.42], [8.111, 2.866, 6.701], [7.893, 4.921, 8.017], [11.074, 2.95, 0.741], [9.444, 4.802, 5.454], [5.732, 3.218, 7.682], [0.376, 7.014, 9.315], [9.456, 8.851, 10.757], [10.912, 10.132, 1.209], [10.688, 9.636, 8.59], [4.805, 11.014, 2.376], [5.081, 8.669, 6.236], [0.484, 8.968, 3.8], [2.506, 6.127, 9.912], [6.062, 0.829, 5.801], [3.511, 1.598, 6.972], [6.844, 6.505, 6.562], [10.563, 6.59, 0.601], [10.924, 3.185, 3.774], [9.321, 1.293, 1.621], [0.375, 8.202, 6.401], [3.958, 11.087, 10.942], [7.611, 3.171, 2.784], [1.18, 5.038, 5.017], [10.338, 0.739, 10.37], [1.896, 7.854, 0.607], [2.437, 10.235, 1.707], [9.499, 2.957, 9.21], [4.298, 2.17, 9.695], [4.347, 4.587, 0.008], [7.137, 10.925, 3.021], [5.354, 5.002, 2.255], [8.865, 7.561, 7.853], [6.795, 3.678, 10.08], [1.372, 10.108, 10.42], [5.699, 8.384, 3.334], [2.598, 6.261, 7.032]], "Ta": [[3.033, 5.899, 5.108], [7.689, 4.701, 6.075], [1.143, 6.301, 11.237], [6.168, 7.718, 5.073], [3.559, 4.304, 1.758], [3.031, 9.429, 11.232], [7.431, 11.112, 5.109], [4.493, 9.324, 7.997], [6.025, 9.441, 1.806], [5.054, 4.191, 9.621], [5.685, 0.493, 10.365], [4.924, 2.678, 5.906], [11.2, 4.193, 6.007], [10.281, 0.691, 5.502], [3.38, 0.743, 2.959], [1.61, 5.438, 8.363], [7.693, 2.856, 8.548], [1.711, 9.34, 5.505], [2.798, 2.382, 8.448], [8.81, 7.349, 0.453], [7.079, 4.976, 2.821], [7.132, 6.828, 8.52], [11.008, 2.033, 2.428]]}}, "structure_relaxed_by_dft": {"cubic_cell_side_angstrom": 11.227, "positions_angstrom": {"Nb": [[7.594, 1.393, 2.169], [0.734, 10.19, 2.579], [11.029, 2.706, 10.22], [10.752, 10.205, 10.364], [10.636, 7.882, 7.919]], "O": [[10.686, 0.184, 3.514], [7.692, 8.5, 1.488], [4.81, 6.331, 4.844], [3.487, 2.413, 1.835], [3.298, 4.22, 8.657], [0.542, 4.429, 9.943], [7.45, 6.059, 4.31], [10.735, 2.264, 6.559], [4.097, 1.723, 4.294], [1.347, 1.767, 9.507], [6.486, 10.416, 0.041], [7.987, 5.831, 1.567], [5.083, 10.956, 8.575], [11.097, 5.575, 7.355], [2.35, 10.732, 4.139], [3.556, 8.699, 9.435], [1.398, 3.608, 7.471], [8.545, 1.228, 4.224], [1.337, 1.171, 2.27], [4.633, 8.64, 0.811], [7.122, 1.186, 9.195], [0.379, 10.869, 5.87], [3.005, 5.162, 3.285], [3.77, 4.076, 5.746], [7.455, 9.176, 5.126], [1.844, 4.9, 1.042], [5.464, 5.888, 8.902], [2.55, 7.742, 4.847], [2.839, 9.703, 6.92], [6.165, 8.43, 8.511], [6.363, 3.738, 4.957], [7.849, 6.604, 10.244], [6.376, 1.619, 0.779], [8.891, 11.167, 6.323], [8.101, 2.849, 6.682], [7.875, 4.913, 7.993], [10.927, 2.974, 0.862], [9.442, 4.769, 5.44], [5.722, 3.237, 7.652], [0.393, 7.025, 9.306], [9.417, 8.785, 10.603], [10.865, 9.942, 1.138], [10.657, 9.646, 8.494], [4.779, 10.947, 2.394], [5.086, 8.679, 6.186], [0.521, 8.862, 3.76], [2.52, 6.157, 9.916], [6.061, 0.823, 5.766], [3.52, 1.608, 6.972], [6.796, 6.481, 6.545], [10.521, 6.576, 0.628], [10.88, 2.771, 4.097], [9.261, 1.118, 1.536], [0.357, 8.21, 6.372], [3.941, 11.062, 10.9], [7.895, 3.203, 2.688], [1.191, 4.916, 5.015], [10.345, 0.756, 10.371], [1.904, 7.843, 0.657], [2.432, 10.268, 1.648], [9.471, 2.981, 9.247], [4.313, 2.211, 9.706], [4.348, 4.661, 0.041], [7.119, 10.898, 2.992], [5.357, 4.731, 2.338], [8.841, 7.529, 7.797], [6.797, 3.695, 10.072], [1.361, 10.048, 10.344], [5.718, 8.327, 3.285], [2.61, 6.248, 7.012]], "Ta": [[3.009, 5.884, 5.066], [7.673, 4.693, 6.047], [1.13, 6.298, 11.224], [6.167, 7.688, 5.035], [3.531, 4.264, 1.739], [3.033, 9.379, 11.179], [7.439, 11.078, 5.058], [4.495, 9.345, 7.944], [6.028, 9.439, 1.778], [5.06, 4.219, 9.62], [5.641, 0.57, 10.353], [4.9, 2.639, 5.879], [11.165, 4.13, 6.066], [10.285, 0.855, 5.424], [3.331, 0.711, 2.91], [1.64, 5.453, 8.366], [7.681, 2.858, 8.528], [1.68, 9.341, 5.473], [2.778, 2.401, 8.451], [8.779, 7.34, 0.434], [7.093, 4.902, 2.852], [7.105, 6.827, 8.487], [10.867, 1.912, 2.474]]}}, "run_times": ["melt and quench on the learned potential PET-MAD-S 1.6 (with VASP's single points, to correct its pressure), 6 runs (98 atoms): 8,027 to 9,165 s each on 4 vCPUs (AMD EPYC).", "r²SCAN+rVV10 relaxation in VASP, 6 runs (98 atoms): 529 to 2,122 s each on 16 vCPUs (AMD EPYC, Intel Xeon).", "r²SCAN response to a field in VASP, 4 runs (98 atoms): 1,409 to 6,591 s each on 16 vCPUs (AMD EPYC, Intel Xeon).", "r²SCAN+rVV10 force constants in VASP, 4 runs (98 atoms): 693 to 2,460 s each on 16 vCPUs (AMD EPYC, Intel Xeon).", "r²SCAN+rVV10 elastic constants in VASP, 6 runs (98 atoms): 886 to 1,579 s each on 16 vCPUs (AMD EPYC).", "HSE06 levels in VASP, 4 runs (98 atoms): 266 to 953 s each on 16 vCPUs (AMD EPYC, Intel Xeon).", "r²SCAN optical spectrum in VASP, 4 runs (98 atoms): 605 to 1,630 s each on 16 vCPUs (AMD EPYC, Intel Xeon)."]}